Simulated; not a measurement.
{"material": "amorphous La₀.₈Ga₀.₂O₁.₅ on GaN", "family": "amorphous insulators on GaN and silicon carbide", "design": {"channel": "GaN", "host": "La", "guest": "Ga", "share": 0.2, "nitrogen": 0}, "what": "one periodic stack of amorphous La₀.₈Ga₀.₂O₁.₅ and GaN(0001), with two interfaces", "formula": "Ga128La32H18N120O69", "method": "Quenched from the melt with the learned potential PET-MAD, and partly relaxed in r²SCAN with the channel's inner planes held. The barriers use this stack's line-up, HSE06 edges for the channel, and dielectric-dependent PBE0 edges for the vibrating glass. The channel is two mirrored halves, whose backs are capped with hydrogen and face each other across a gap.", "check_against_measurements": {"summary": "Barriers for holes were compared with 18 photoemission values from three groups, mostly of simple oxides on GaN. A change of insulator within one group's values was 0.63 eV off, against 1.03 eV for predicting no change, but among the metal oxides alone it was hardly better than predicting no change. Barriers for electrons failed the same check (1.6 eV off, no better than no change), and oxynitrides, the interface's own dipole and the other properties are unchecked.", "properties": {"barrier for holes": {"bar": "missed, with an error in a change of 0.63 eV, where 0.5 was allowed and predicting no change gives 1.03", "least_change_taken_as_resolved": "0.65 eV"}}, "failed": {"barrier for electrons": "an error in a change of 1.63 eV, against a bar of 0.50 and 1.60 for predicting no change"}}, "known_limit": "Against 12 measured cases on GaN and SiC, ten of this method's conduction edges were within about 0.8 eV, as often high as low. MgO's was about 3 eV too low, and that of an oxide of Al and Ti 1.5 eV too high. So a change in the barrier for electrons between insulators was no better than predicting none.", "caveats": ["By our own rule, a cell is partly crystallised if its cations' strongest Bragg peak is over half a perfect crystal's. Glassy ones have 0.15 to 0.4 of it, and some lie between.", "The hybrid's gaps of these glasses can miss those of real films by about 2 eV either way. Silica's is 9.9 eV against a measured 8.9 (Afanas'ev and Stesmans, 2000), and MgO's barriers on GaN are 2.3 eV for holes and 0.1 for electrons, against a measured 1.2 and 2.8 (Supardan and colleagues, 2019)."], "against_photoemission": "This very pair wasn't compared. In the check's La₂O₃ on GaN, the barrier for holes is 0.97 eV below one group's measured value. This design may miss by another amount.", "quench_ps": 13.8, "partly_crystallised": false, "strongest_bragg_peak_of_the_cations": 0.391, "barriers_ev": {"electrons": 1.862, "holes": 0.154}, "r2scan_gap_at_one_k_point_ev": 2.051, "largest_force_left_ev_angstrom": 0.092, "structure_from_learned_potential": {"lattice_angstrom": [[9.567, 5.524, 0.0], [-9.567, 5.524, 0.0], [0.0, 0.0, 47.016]], "sites_fractional": [["Ga", 0.9988, 0.5046, 0.5973], ["Ga", 0.1676, 0.8347, 0.5854], ["Ga", 0.0022, 0.0032, 0.5993], ["Ga", 0.165, 0.3331, 0.5956], ["Ga", 0.3331, 0.6679, 0.5965], ["Ga", 0.3305, 0.1618, 0.5994], ["Ga", 0.4967, 0.4963, 0.6], ["Ga", 0.6636, 0.8308, 0.5961], ["Ga", 0.5001, 0.9952, 0.5961], ["Ga", 0.6667, 0.3337, 0.5992], ["Ga", 0.8331, 0.6657, 0.5983], ["Ga", 0.8315, 0.168, 0.5853], ["N", 0.167, 0.6659, 0.5814], ["N", 0.3374, 0.001, 0.582], ["N", 0.1669, 0.1652, 0.5836], ["N", 0.3333, 0.5009, 0.5836], ["N", 0.4993, 0.8312, 0.5819], ["N", 0.4977, 0.3297, 0.5852], ["N", 0.6655, 0.6639, 0.5843], ["N", 0.8335, 0.9992, 0.5829], ["N", 0.6622, 0.1661, 0.5826], ["N", 0.8304, 0.4991, 0.5834], ["N", 0.9988, 0.8358, 0.5833], ["N", 0.998, 0.3382, 0.5815], ["Ga", 0.1671, 0.6637, 0.5399], ["Ga", 0.3367, 0.0037, 0.5402], ["Ga", 0.1672, 0.1661, 0.5421], ["Ga", 0.3348, 0.5004, 0.542], ["Ga", 0.4998, 0.8327, 0.5411], ["Ga", 0.4996, 0.3335, 0.5429], ["Ga", 0.6656, 0.6648, 0.5424], ["Ga", 0.8335, 0.9967, 0.5405], ["Ga", 0.6632, 0.1674, 0.5403], ["Ga", 0.8325, 0.4996, 0.5421], ["Ga", 0.9962, 0.8333, 0.5407], ["Ga", 0.0029, 0.3369, 0.5399], ["N", 0.0, 0.5, 0.5279], ["N", 0.1667, 0.8333, 0.5279], ["N", 0.0, 0.0, 0.5279], ["N", 0.1667, 0.3333, 0.5279], ["N", 0.3333, 0.6667, 0.5279], ["N", 0.3333, 0.1667, 0.5279], ["N", 0.5, 0.5, 0.5279], ["N", 0.6667, 0.8333, 0.5279], ["N", 0.5, 0.0, 0.5279], ["N", 0.6667, 0.3333, 0.5279], ["N", 0.8333, 0.6667, 0.5279], ["N", 0.8333, 0.1667, 0.5279], ["Ga", 0.0, 0.5, 0.4863], ["Ga", 0.1667, 0.8333, 0.4863], ["Ga", 0.0, 0.0, 0.4863], ["Ga", 0.1667, 0.3333, 0.4863], ["Ga", 0.3333, 0.6667, 0.4863], ["Ga", 0.3333, 0.1667, 0.4863], ["Ga", 0.5, 0.5, 0.4863], ["Ga", 0.6667, 0.8333, 0.4863], ["Ga", 0.5, 0.0, 0.4863], ["Ga", 0.6667, 0.3333, 0.4863], ["Ga", 0.8333, 0.6667, 0.4863], ["Ga", 0.8333, 0.1667, 0.4863], ["N", 0.1667, 0.6667, 0.4727], ["N", 0.3333, 1.0, 0.4727], ["N", 0.1667, 0.1667, 0.4727], ["N", 0.3333, 0.5, 0.4727], ["N", 0.5, 0.8333, 0.4727], ["N", 0.5, 0.3333, 0.4727], ["N", 0.6667, 0.6667, 0.4727], ["N", 0.8333, 1.0, 0.4727], ["N", 0.6667, 0.1667, 0.4727], ["N", 0.8333, 0.5, 0.4727], ["N", 0.0, 0.8333, 0.4727], ["N", 1.0, 0.3333, 0.4727], ["Ga", 0.1667, 0.6667, 0.431], ["Ga", 0.3333, 1.0, 0.431], ["Ga", 0.1667, 0.1667, 0.431], ["Ga", 0.3333, 0.5, 0.431], ["Ga", 0.5, 0.8333, 0.431], ["Ga", 0.5, 0.3333, 0.431], ["Ga", 0.6667, 0.6667, 0.431], ["Ga", 0.8333, 1.0, 0.431], ["Ga", 0.6667, 0.1667, 0.431], ["Ga", 0.8333, 0.5, 0.431], ["Ga", 0.0, 0.8333, 0.431], ["Ga", 1.0, 0.3333, 0.431], ["N", 0.0, 0.5, 0.4174], ["N", 0.1667, 0.8333, 0.4174], ["N", 0.0, 0.0, 0.4174], ["N", 0.1667, 0.3333, 0.4174], ["N", 0.3333, 0.6667, 0.4174], ["N", 0.3333, 0.1667, 0.4174], ["N", 0.5, 0.5, 0.4174], ["N", 0.6667, 0.8333, 0.4174], ["N", 0.5, 0.0, 0.4174], ["N", 0.6667, 0.3333, 0.4174], ["N", 0.8333, 0.6667, 0.4174], ["N", 0.8333, 0.1667, 0.4174], ["Ga", 0.0, 0.5, 0.3758], ["Ga", 0.1667, 0.8333, 0.3758], ["Ga", 0.0, 0.0, 0.3758], ["Ga", 0.1667, 0.3333, 0.3758], ["Ga", 0.3333, 0.6667, 0.3758], ["Ga", 0.3333, 0.1667, 0.3758], ["Ga", 0.5, 0.5, 0.3758], ["Ga", 0.6667, 0.8333, 0.3758], ["Ga", 0.5, 0.0, 0.3758], ["Ga", 0.6667, 0.3333, 0.3758], ["Ga", 0.8333, 0.6667, 0.3758], ["Ga", 0.8333, 0.1667, 0.3758], ["N", 0.1667, 0.6667, 0.3622], ["N", 0.3333, 1.0, 0.3622], ["N", 0.1667, 0.1667, 0.3622], ["N", 0.3333, 0.5, 0.3622], ["N", 0.5, 0.8333, 0.3622], ["N", 0.5, 0.3333, 0.3622], ["N", 0.6667, 0.6667, 0.3622], ["N", 0.8333, 1.0, 0.3622], ["N", 0.6667, 0.1667, 0.3622], ["N", 0.8333, 0.5, 0.3622], ["N", 0.0, 0.8333, 0.3622], ["N", 1.0, 0.3333, 0.3622], ["H", 0.3333, 1.0, 0.3405], ["H", 0.1667, 0.1667, 0.3405], ["H", 0.3333, 0.5, 0.3405], ["H", 0.5, 0.8333, 0.3405], ["H", 0.6667, 0.6667, 0.3405], ["H", 0.6667, 0.1667, 0.3405], ["H", 0.8333, 0.5, 0.3405], ["H", 0.0, 0.8333, 0.3405], ["H", 1.0, 0.3333, 0.3405], ["Ga", 0.9974, 0.4964, 0.998], ["Ga", 0.171, 0.8265, 0.9995], ["Ga", 0.9986, 0.9981, 0.0026], ["Ga", 0.169, 0.3341, 0.9987], ["Ga", 0.3385, 0.6677, 0.9982], ["Ga", 0.3303, 0.1612, 0.0009], ["Ga", 0.4988, 0.4958, 0.9999], ["Ga", 0.6664, 0.831, 0.0004], ["Ga", 0.4995, 0.9978, 0.0001], ["Ga", 0.6673, 0.3348, 0.0015], ["Ga", 0.8356, 0.666, 0.9987], ["Ga", 0.8312, 0.1655, 0.0104], ["N", 0.1667, 0.6582, 0.0129], ["N", 0.3335, 0.9964, 0.0139], ["N", 0.1667, 0.1674, 0.0136], ["N", 0.3338, 0.4991, 0.0129], ["N", 0.5018, 0.834, 0.0135], ["N", 0.4977, 0.3298, 0.014], ["N", 0.6679, 0.6643, 0.0132], ["N", 0.83, 0.997, 0.0153], ["N", 0.664, 0.1657, 0.0149], ["N", 0.835, 0.5006, 0.0132], ["N", 0.0023, 0.8303, 0.0132], ["N", 0.0012, 0.3322, 0.0135], ["Ga", 0.1672, 0.6657, 0.0546], ["Ga", 0.3329, 0.9992, 0.0553], ["Ga", 0.1675, 0.1677, 0.0553], ["Ga", 0.3338, 0.5006, 0.0547], ["Ga", 0.4998, 0.833, 0.0551], ["Ga", 0.4993, 0.3333, 0.0554], ["Ga", 0.6671, 0.6658, 0.055], ["Ga", 0.8326, 0.9971, 0.0571], ["Ga", 0.6635, 0.1663, 0.0568], ["Ga", 0.8344, 0.5009, 0.055], ["Ga", 0.0005, 0.8318, 0.055], ["Ga", 0.0035, 0.3366, 0.0561], ["N", 0.0, 0.5, 0.0689], ["N", 0.1667, 0.8333, 0.0689], ["N", 0.0, 0.0, 0.0689], ["N", 0.1667, 0.3333, 0.0689], ["N", 0.3333, 0.6667, 0.0689], ["N", 0.3333, 0.1667, 0.0689], ["N", 0.5, 0.5, 0.0689], ["N", 0.6667, 0.8333, 0.0689], ["N", 0.5, 0.0, 0.0689], ["N", 0.6667, 0.3333, 0.0689], ["N", 0.8333, 0.6667, 0.0689], ["N", 0.8333, 0.1667, 0.0689], ["Ga", 0.0, 0.5, 0.1105], ["Ga", 0.1667, 0.8333, 0.1105], ["Ga", 0.0, 0.0, 0.1105], ["Ga", 0.1667, 0.3333, 0.1105], ["Ga", 0.3333, 0.6667, 0.1105], ["Ga", 0.3333, 0.1667, 0.1105], ["Ga", 0.5, 0.5, 0.1105], ["Ga", 0.6667, 0.8333, 0.1105], ["Ga", 0.5, 0.0, 0.1105], ["Ga", 0.6667, 0.3333, 0.1105], ["Ga", 0.8333, 0.6667, 0.1105], ["Ga", 0.8333, 0.1667, 0.1105], ["N", 0.1667, 0.6667, 0.1241], ["N", 0.3333, 1.0, 0.1241], ["N", 0.1667, 0.1667, 0.1241], ["N", 0.3333, 0.5, 0.1241], ["N", 0.5, 0.8333, 0.1241], ["N", 0.5, 0.3333, 0.1241], ["N", 0.6667, 0.6667, 0.1241], ["N", 0.8333, 1.0, 0.1241], ["N", 0.6667, 0.1667, 0.1241], ["N", 0.8333, 0.5, 0.1241], ["N", 0.0, 0.8333, 0.1241], ["N", 1.0, 0.3333, 0.1241], ["Ga", 0.1667, 0.6667, 0.1657], ["Ga", 0.3333, 1.0, 0.1657], ["Ga", 0.1667, 0.1667, 0.1657], ["Ga", 0.3333, 0.5, 0.1657], ["Ga", 0.5, 0.8333, 0.1657], ["Ga", 0.5, 0.3333, 0.1657], ["Ga", 0.6667, 0.6667, 0.1657], ["Ga", 0.8333, 1.0, 0.1657], ["Ga", 0.6667, 0.1667, 0.1657], ["Ga", 0.8333, 0.5, 0.1657], ["Ga", 0.0, 0.8333, 0.1657], ["Ga", 1.0, 0.3333, 0.1657], ["N", 0.0, 0.5, 0.1793], ["N", 0.1667, 0.8333, 0.1793], ["N", 0.0, 0.0, 0.1793], ["N", 0.1667, 0.3333, 0.1793], ["N", 0.3333, 0.6667, 0.1793], ["N", 0.3333, 0.1667, 0.1793], ["N", 0.5, 0.5, 0.1793], ["N", 0.6667, 0.8333, 0.1793], ["N", 0.5, 0.0, 0.1793], ["N", 0.6667, 0.3333, 0.1793], ["N", 0.8333, 0.6667, 0.1793], ["N", 0.8333, 0.1667, 0.1793], ["Ga", 0.0, 0.5, 0.221], ["Ga", 0.1667, 0.8333, 0.221], ["Ga", 0.0, 0.0, 0.221], ["Ga", 0.1667, 0.3333, 0.221], ["Ga", 0.3333, 0.6667, 0.221], ["Ga", 0.3333, 0.1667, 0.221], ["Ga", 0.5, 0.5, 0.221], ["Ga", 0.6667, 0.8333, 0.221], ["Ga", 0.5, 0.0, 0.221], ["Ga", 0.6667, 0.3333, 0.221], ["Ga", 0.8333, 0.6667, 0.221], ["Ga", 0.8333, 0.1667, 0.221], ["N", 0.1667, 0.6667, 0.2346], ["N", 0.3333, 1.0, 0.2346], ["N", 0.1667, 0.1667, 0.2346], ["N", 0.3333, 0.5, 0.2346], ["N", 0.5, 0.8333, 0.2346], ["N", 0.5, 0.3333, 0.2346], ["N", 0.6667, 0.6667, 0.2346], ["N", 0.8333, 1.0, 0.2346], ["N", 0.6667, 0.1667, 0.2346], ["N", 0.8333, 0.5, 0.2346], ["N", 0.0, 0.8333, 0.2346], ["N", 1.0, 0.3333, 0.2346], ["H", 0.3333, 1.0, 0.2563], ["H", 0.1667, 0.1667, 0.2563], ["H", 0.3333, 0.5, 0.2563], ["H", 0.5, 0.8333, 0.2563], ["H", 0.6667, 0.6667, 0.2563], ["H", 0.6667, 0.1667, 0.2563], ["H", 0.8333, 0.5, 0.2563], ["H", 0.0, 0.8333, 0.2563], ["H", 1.0, 0.3333, 0.2563], ["O", 0.5093, 0.2494, 0.9131], ["O", 0.1065, 0.7067, 0.8466], ["La", 0.1854, 0.4924, 0.6673], ["O", 0.7816, 0.9677, 0.8962], ["La", 0.7135, 0.0121, 0.7302], ["O", 0.5294, 0.7213, 0.7771], ["O", 0.3343, 0.1529, 0.9611], ["O", 0.1121, 0.7673, 0.759], ["O", 0.2181, 0.2741, 0.7833], ["O", 0.2047, 0.4137, 0.8945], ["O", 0.1083, 0.1225, 0.9187], ["La", 0.7272, 0.1459, 0.8679], ["O", 0.8832, 0.5806, 0.7985], ["O", 0.5081, 0.0145, 0.8911], ["La", 0.1837, 0.5699, 0.9303], ["La", 0.5469, 0.053, 0.7928], ["O", 0.3299, 0.696, 0.6354], ["La", 0.4297, 0.5356, 0.869], ["O", 0.1217, 0.3233, 0.6324], ["La", 0.6993, 0.8312, 0.8076], ["O", 0.3101, 0.1066, 0.6364], ["O", 0.2447, 0.5683, 0.7469], ["Ga", 0.4774, 0.442, 0.6752], ["O", 0.4822, 0.4944, 0.6384], ["O", 0.4664, 0.4491, 0.8244], ["O", 0.9963, 0.8362, 0.6861], ["La", 0.5071, 0.1355, 0.6696], ["O", 0.6846, 0.7049, 0.851], ["O", 0.6543, 0.5474, 0.6917], ["La", 0.0608, 0.8909, 0.9374], ["O", 0.754, 0.0444, 0.7811], ["Ga", 0.0732, 0.7741, 0.8791], ["La", 0.0763, 0.101, 0.8708], ["La", 0.3325, 0.5183, 0.7931], ["O", 0.5923, 0.9457, 0.8333], ["O", 0.3654, 0.687, 0.9594], ["La", 0.0737, 0.8291, 0.8068], ["La", 0.5124, 0.6504, 0.7288], ["O", 0.9494, 0.2746, 0.7425], ["La", 0.3244, 0.3174, 0.9278], ["O", 0.4541, 0.441, 0.7488], ["La", 0.6995, 0.4506, 0.8267], ["O", 0.3197, 0.6079, 0.8384], ["O", 0.3195, 0.9586, 0.8107], ["La", 0.2916, 0.807, 0.7249], ["O", 0.8261, 0.6644, 0.958], ["O", 0.519, 0.0213, 0.9605], ["O", 0.0241, 0.5491, 0.6347], ["Ga", 0.6602, 0.6607, 0.9481], ["O", 0.8583, 0.6801, 0.6367], ["O", 0.5303, 0.1933, 0.8471], ["O", 0.3272, 0.2452, 0.8722], ["La", 0.0617, 0.4584, 0.8517], ["La", 0.3699, 0.842, 0.8549], ["Ga", 0.5022, 0.1689, 0.948], ["O", 0.128, 0.0747, 0.7283], ["O", 0.5101, 0.9853, 0.635], ["La", 0.8106, 0.4448, 0.9252], ["O", 0.6317, 0.6572, 0.9092], ["O", 0.1603, 0.3384, 0.9591], ["O", 0.1742, 0.8104, 0.961], ["La", 0.3496, 0.2048, 0.8168], ["O", 0.3782, 0.7108, 0.8952], ["O", 0.6611, 0.3197, 0.9627], ["La", 0.9003, 0.1662, 0.6528], ["O", 0.0986, 0.2502, 0.6861], ["La", 0.9682, 0.8522, 0.7377], ["O", 0.1122, 0.0541, 0.8253], ["La", 0.5909, 0.3528, 0.7375], ["O", 0.9283, 0.36, 0.679], ["O", 0.4213, 0.2688, 0.692], ["O", 0.5814, 0.2821, 0.786], ["La", 0.9422, 0.1609, 0.9388], ["Ga", 0.4968, 0.8262, 0.6527], ["La", 0.1417, 0.7952, 0.6543], ["O", 0.4959, 0.8143, 0.6913], ["O", 0.9716, 0.9962, 0.9646], ["Ga", 0.8632, 0.3238, 0.7154], ["O", 0.1313, 0.6583, 0.6881], ["Ga", 0.7609, 0.7968, 0.8845], ["O", 0.3, 0.9522, 0.6868], ["La", 0.9915, 0.1618, 0.7974], ["O", 0.0741, 0.4193, 0.8037], ["O", 0.8415, 0.2624, 0.9115], ["La", 0.0099, 0.5175, 0.7665], ["La", 0.836, 0.506, 0.6687], ["O", 0.8283, 0.3934, 0.8563], ["O", 0.9569, 0.2005, 0.8462], ["O", 0.5071, 0.4979, 0.9603], ["La", 0.1647, 0.0907, 0.6771], ["O", 0.2344, 0.955, 0.8828], ["O", 0.4944, 0.968, 0.747], ["La", 0.7793, 0.7976, 0.671], ["O", 0.9477, 0.838, 0.8856], ["O", 0.8103, 0.0166, 0.6859], ["Ga", 0.4209, 0.1343, 0.8811], ["O", 0.9807, 0.0032, 0.6378], ["O", 0.672, 0.2019, 0.7094], ["La", 0.1998, 0.3107, 0.7317], ["O", 0.682, 0.3218, 0.6379], ["O", 0.8425, 0.4728, 0.7282], ["O", 0.9155, 0.8946, 0.7848], ["O", 0.6734, 0.8257, 0.961], ["O", 0.7481, 0.8131, 0.7248], ["O", 0.3618, 0.4912, 0.6945], ["La", 0.535, 0.8679, 0.9264], ["O", 0.9755, 0.4646, 0.9593], ["O", 0.6534, 0.8396, 0.6349], ["O", 0.0315, 0.6405, 0.9064]]}, "structure_after_r2scan": {"lattice_angstrom": [[9.567, 5.524, 0.0], [-9.567, 5.524, 0.0], [0.0, 0.0, 47.016]], "sites_fractional": [["Ga", 0.999, 0.5063, 0.5982], ["Ga", 0.1673, 0.8351, 0.5861], ["Ga", 0.0011, 0.0071, 0.5999], ["Ga", 0.1689, 0.3372, 0.5974], ["Ga", 0.332, 0.6684, 0.5965], ["Ga", 0.3315, 0.1628, 0.5998], ["Ga", 0.4978, 0.4967, 0.5996], ["Ga", 0.6595, 0.8268, 0.596], ["Ga", 0.4996, 0.9956, 0.5963], ["Ga", 0.6674, 0.335, 0.5997], ["Ga", 0.8339, 0.6684, 0.5985], ["Ga", 0.8302, 0.1667, 0.5863], ["N", 0.1657, 0.666, 0.5812], ["N", 0.3372, 0.0012, 0.5819], ["N", 0.1675, 0.1684, 0.5841], ["N", 0.3349, 0.5032, 0.5835], ["N", 0.4981, 0.8318, 0.5816], ["N", 0.4985, 0.3293, 0.5848], ["N", 0.6658, 0.6631, 0.5837], ["N", 0.8304, 0.9971, 0.583], ["N", 0.6624, 0.167, 0.5826], ["N", 0.831, 0.5011, 0.5836], ["N", 1.0, 0.8395, 0.5834], ["N", 0.998, 0.3374, 0.5827], ["Ga", 0.1669, 0.664, 0.5402], ["Ga", 0.3366, 0.0035, 0.5406], ["Ga", 0.1674, 0.1669, 0.5428], ["Ga", 0.3348, 0.5006, 0.5423], ["Ga", 0.4995, 0.8328, 0.5412], ["Ga", 0.4998, 0.3332, 0.5432], ["Ga", 0.6656, 0.6644, 0.5424], ["Ga", 0.833, 0.9966, 0.5409], ["Ga", 0.6633, 0.1676, 0.5408], ["Ga", 0.8324, 0.4998, 0.5426], ["Ga", 0.9964, 0.8337, 0.5412], ["Ga", 0.003, 0.337, 0.5409], ["N", 0.0, 0.5, 0.5279], ["N", 0.1667, 0.8333, 0.5279], ["N", 0.0, 0.0, 0.5279], ["N", 0.1667, 0.3333, 0.5279], ["N", 0.3333, 0.6667, 0.5279], ["N", 0.3333, 0.1667, 0.5279], ["N", 0.5, 0.5, 0.5279], ["N", 0.6667, 0.8333, 0.5279], ["N", 0.5, 0.0, 0.5279], ["N", 0.6667, 0.3333, 0.5279], ["N", 0.8333, 0.6667, 0.5279], ["N", 0.8333, 0.1667, 0.5279], ["Ga", 0.0, 0.5, 0.4863], ["Ga", 0.1667, 0.8333, 0.4863], ["Ga", 0.0, 0.0, 0.4863], ["Ga", 0.1667, 0.3333, 0.4863], ["Ga", 0.3333, 0.6667, 0.4863], ["Ga", 0.3333, 0.1667, 0.4863], ["Ga", 0.5, 0.5, 0.4863], ["Ga", 0.6667, 0.8333, 0.4863], ["Ga", 0.5, 0.0, 0.4863], ["Ga", 0.6667, 0.3333, 0.4863], ["Ga", 0.8333, 0.6667, 0.4863], ["Ga", 0.8333, 0.1667, 0.4863], ["N", 0.1667, 0.6667, 0.4727], ["N", 0.3333, 1.0, 0.4727], ["N", 0.1667, 0.1667, 0.4727], ["N", 0.3333, 0.5, 0.4727], ["N", 0.5, 0.8333, 0.4727], ["N", 0.5, 0.3333, 0.4727], ["N", 0.6667, 0.6667, 0.4727], ["N", 0.8333, 1.0, 0.4727], ["N", 0.6667, 0.1667, 0.4727], ["N", 0.8333, 0.5, 0.4727], ["N", 0.0, 0.8333, 0.4727], ["N", 1.0, 0.3333, 0.4727], ["Ga", 0.1667, 0.6667, 0.431], ["Ga", 0.3333, 1.0, 0.431], ["Ga", 0.1667, 0.1667, 0.431], ["Ga", 0.3333, 0.5, 0.431], ["Ga", 0.5, 0.8333, 0.431], ["Ga", 0.5, 0.3333, 0.431], ["Ga", 0.6667, 0.6667, 0.431], ["Ga", 0.8333, 1.0, 0.431], ["Ga", 0.6667, 0.1667, 0.431], ["Ga", 0.8333, 0.5, 0.431], ["Ga", 0.0, 0.8333, 0.431], ["Ga", 1.0, 0.3333, 0.431], ["N", 0.0, 0.5, 0.4174], ["N", 0.1667, 0.8333, 0.4174], ["N", 0.0, 0.0, 0.4174], ["N", 0.1667, 0.3333, 0.4174], ["N", 0.3333, 0.6667, 0.4174], ["N", 0.3333, 0.1667, 0.4174], ["N", 0.5, 0.5, 0.4174], ["N", 0.6667, 0.8333, 0.4174], ["N", 0.5, 0.0, 0.4174], ["N", 0.6667, 0.3333, 0.4174], ["N", 0.8333, 0.6667, 0.4174], ["N", 0.8333, 0.1667, 0.4174], ["Ga", 0.0, 0.5, 0.3758], ["Ga", 0.1667, 0.8333, 0.3758], ["Ga", 0.0, 0.0, 0.3758], ["Ga", 0.1667, 0.3333, 0.3758], ["Ga", 0.3333, 0.6667, 0.3758], ["Ga", 0.3333, 0.1667, 0.3758], ["Ga", 0.5, 0.5, 0.3758], ["Ga", 0.6667, 0.8333, 0.3758], ["Ga", 0.5, 0.0, 0.3758], ["Ga", 0.6667, 0.3333, 0.3758], ["Ga", 0.8333, 0.6667, 0.3758], ["Ga", 0.8333, 0.1667, 0.3758], ["N", 0.1667, 0.6667, 0.3622], ["N", 0.3333, 1.0, 0.3622], ["N", 0.1667, 0.1667, 0.3622], ["N", 0.3333, 0.5, 0.3622], ["N", 0.5, 0.8333, 0.3622], ["N", 0.5, 0.3333, 0.3622], ["N", 0.6667, 0.6667, 0.3622], ["N", 0.8333, 1.0, 0.3622], ["N", 0.6667, 0.1667, 0.3622], ["N", 0.8333, 0.5, 0.3622], ["N", 0.0, 0.8333, 0.3622], ["N", 1.0, 0.3333, 0.3622], ["H", 0.3333, 1.0, 0.3405], ["H", 0.1667, 0.1667, 0.3405], ["H", 0.3333, 0.5, 0.3405], ["H", 0.5, 0.8333, 0.3405], ["H", 0.6667, 0.6667, 0.3405], ["H", 0.6667, 0.1667, 0.3405], ["H", 0.8333, 0.5, 0.3405], ["H", 0.0, 0.8333, 0.3405], ["H", 1.0, 0.3333, 0.3405], ["Ga", 0.9987, 0.4988, 0.9976], ["Ga", 0.1719, 0.8287, 0.9996], ["Ga", 0.9994, 0.9999, 0.0021], ["Ga", 0.1706, 0.3363, 0.9986], ["Ga", 0.3393, 0.6696, 0.998], ["Ga", 0.3322, 0.1635, 0.0005], ["Ga", 0.5005, 0.4984, 0.9997], ["Ga", 0.6668, 0.8325, 0.0002], ["Ga", 0.5002, 0.9997, 0.9998], ["Ga", 0.669, 0.3376, 0.0011], ["Ga", 0.8368, 0.668, 0.9984], ["Ga", 0.8318, 0.1672, 0.01], ["N", 0.1679, 0.6602, 0.0131], ["N", 0.3349, 0.9986, 0.0141], ["N", 0.1682, 0.169, 0.0137], ["N", 0.3356, 0.5014, 0.0131], ["N", 0.5027, 0.8362, 0.0136], ["N", 0.4992, 0.3321, 0.014], ["N", 0.6692, 0.6664, 0.0134], ["N", 0.8307, 0.9988, 0.0153], ["N", 0.665, 0.1679, 0.0149], ["N", 0.8365, 0.503, 0.0134], ["N", 0.003, 0.8323, 0.0133], ["N", 0.002, 0.3339, 0.0136], ["Ga", 0.1673, 0.6658, 0.0543], ["Ga", 0.333, 0.9995, 0.0551], ["Ga", 0.1677, 0.1679, 0.055], ["Ga", 0.3341, 0.501, 0.0545], ["Ga", 0.4997, 0.8333, 0.0548], ["Ga", 0.4993, 0.3335, 0.0551], ["Ga", 0.6672, 0.6659, 0.0547], ["Ga", 0.8326, 0.9973, 0.0567], ["Ga", 0.6634, 0.1665, 0.0565], ["Ga", 0.8346, 0.5014, 0.0547], ["Ga", 0.0004, 0.8319, 0.0547], ["Ga", 0.0036, 0.3369, 0.0557], ["N", 0.0, 0.5, 0.0689], ["N", 0.1667, 0.8333, 0.0689], ["N", 0.0, 0.0, 0.0689], ["N", 0.1667, 0.3333, 0.0689], ["N", 0.3333, 0.6667, 0.0689], ["N", 0.3333, 0.1667, 0.0689], ["N", 0.5, 0.5, 0.0689], ["N", 0.6667, 0.8333, 0.0689], ["N", 0.5, 0.0, 0.0689], ["N", 0.6667, 0.3333, 0.0689], ["N", 0.8333, 0.6667, 0.0689], ["N", 0.8333, 0.1667, 0.0689], ["Ga", 0.0, 0.5, 0.1105], ["Ga", 0.1667, 0.8333, 0.1105], ["Ga", 0.0, 0.0, 0.1105], ["Ga", 0.1667, 0.3333, 0.1105], ["Ga", 0.3333, 0.6667, 0.1105], ["Ga", 0.3333, 0.1667, 0.1105], ["Ga", 0.5, 0.5, 0.1105], ["Ga", 0.6667, 0.8333, 0.1105], ["Ga", 0.5, 0.0, 0.1105], ["Ga", 0.6667, 0.3333, 0.1105], ["Ga", 0.8333, 0.6667, 0.1105], ["Ga", 0.8333, 0.1667, 0.1105], ["N", 0.1667, 0.6667, 0.1241], ["N", 0.3333, 1.0, 0.1241], ["N", 0.1667, 0.1667, 0.1241], ["N", 0.3333, 0.5, 0.1241], ["N", 0.5, 0.8333, 0.1241], ["N", 0.5, 0.3333, 0.1241], ["N", 0.6667, 0.6667, 0.1241], ["N", 0.8333, 1.0, 0.1241], ["N", 0.6667, 0.1667, 0.1241], ["N", 0.8333, 0.5, 0.1241], ["N", 0.0, 0.8333, 0.1241], ["N", 1.0, 0.3333, 0.1241], ["Ga", 0.1667, 0.6667, 0.1657], ["Ga", 0.3333, 1.0, 0.1657], ["Ga", 0.1667, 0.1667, 0.1657], ["Ga", 0.3333, 0.5, 0.1657], ["Ga", 0.5, 0.8333, 0.1657], ["Ga", 0.5, 0.3333, 0.1657], ["Ga", 0.6667, 0.6667, 0.1657], ["Ga", 0.8333, 1.0, 0.1657], ["Ga", 0.6667, 0.1667, 0.1657], ["Ga", 0.8333, 0.5, 0.1657], ["Ga", 0.0, 0.8333, 0.1657], ["Ga", 1.0, 0.3333, 0.1657], ["N", 0.0, 0.5, 0.1793], ["N", 0.1667, 0.8333, 0.1793], ["N", 0.0, 0.0, 0.1793], ["N", 0.1667, 0.3333, 0.1793], ["N", 0.3333, 0.6667, 0.1793], ["N", 0.3333, 0.1667, 0.1793], ["N", 0.5, 0.5, 0.1793], ["N", 0.6667, 0.8333, 0.1793], ["N", 0.5, 0.0, 0.1793], ["N", 0.6667, 0.3333, 0.1793], ["N", 0.8333, 0.6667, 0.1793], ["N", 0.8333, 0.1667, 0.1793], ["Ga", 0.0, 0.5, 0.221], ["Ga", 0.1667, 0.8333, 0.221], ["Ga", 0.0, 0.0, 0.221], ["Ga", 0.1667, 0.3333, 0.221], ["Ga", 0.3333, 0.6667, 0.221], ["Ga", 0.3333, 0.1667, 0.221], ["Ga", 0.5, 0.5, 0.221], ["Ga", 0.6667, 0.8333, 0.221], ["Ga", 0.5, 0.0, 0.221], ["Ga", 0.6667, 0.3333, 0.221], ["Ga", 0.8333, 0.6667, 0.221], ["Ga", 0.8333, 0.1667, 0.221], ["N", 0.1667, 0.6667, 0.2346], ["N", 0.3333, 1.0, 0.2346], ["N", 0.1667, 0.1667, 0.2346], ["N", 0.3333, 0.5, 0.2346], ["N", 0.5, 0.8333, 0.2346], ["N", 0.5, 0.3333, 0.2346], ["N", 0.6667, 0.6667, 0.2346], ["N", 0.8333, 1.0, 0.2346], ["N", 0.6667, 0.1667, 0.2346], ["N", 0.8333, 0.5, 0.2346], ["N", 0.0, 0.8333, 0.2346], ["N", 1.0, 0.3333, 0.2346], ["H", 0.3333, 1.0, 0.2563], ["H", 0.1667, 0.1667, 0.2563], ["H", 0.3333, 0.5, 0.2563], ["H", 0.5, 0.8333, 0.2563], ["H", 0.6667, 0.6667, 0.2563], ["H", 0.6667, 0.1667, 0.2563], ["H", 0.8333, 0.5, 0.2563], ["H", 0.0, 0.8333, 0.2563], ["H", 1.0, 0.3333, 0.2563], ["O", 0.5152, 0.2588, 0.9134], ["O", 0.1136, 0.7201, 0.847], ["La", 0.1902, 0.5139, 0.6695], ["O", 0.7822, 0.9736, 0.8972], ["La", 0.731, 0.0355, 0.7306], ["O", 0.5452, 0.7252, 0.7761], ["O", 0.3386, 0.1565, 0.9612], ["O", 0.1161, 0.7814, 0.7598], ["O", 0.2239, 0.2868, 0.7842], ["O", 0.2076, 0.4192, 0.8954], ["O", 0.1152, 0.1283, 0.9193], ["La", 0.7299, 0.1567, 0.8683], ["O", 0.8916, 0.5904, 0.8012], ["O", 0.511, 0.023, 0.892], ["La", 0.1873, 0.5766, 0.9297], ["La", 0.5507, 0.0593, 0.792], ["O", 0.3226, 0.7019, 0.6346], ["La", 0.4348, 0.5462, 0.8689], ["O", 0.1399, 0.3461, 0.6343], ["La", 0.7067, 0.8422, 0.8075], ["O", 0.3077, 0.0998, 0.6361], ["O", 0.2504, 0.5837, 0.7463], ["Ga", 0.4843, 0.4512, 0.6748], ["O", 0.4707, 0.4682, 0.637], ["O", 0.4729, 0.4602, 0.8253], ["O", 0.0114, 0.87, 0.6849], ["La", 0.5243, 0.1384, 0.6713], ["O", 0.6941, 0.7153, 0.851], ["O", 0.6569, 0.5757, 0.6906], ["La", 0.0692, 0.8991, 0.9368], ["O", 0.7625, 0.0598, 0.7821], ["Ga", 0.0785, 0.786, 0.8792], ["La", 0.0821, 0.115, 0.8712], ["La", 0.3426, 0.5314, 0.7929], ["O", 0.596, 0.9564, 0.8332], ["O", 0.3666, 0.6906, 0.9597], ["La", 0.077, 0.8421, 0.8071], ["La", 0.5173, 0.6645, 0.7268], ["O", 0.9507, 0.2938, 0.7436], ["La", 0.3285, 0.3244, 0.9275], ["O", 0.4515, 0.4544, 0.7484], ["La", 0.7036, 0.462, 0.8285], ["O", 0.3258, 0.6194, 0.8386], ["O", 0.325, 0.9695, 0.8113], ["La", 0.2938, 0.8146, 0.7253], ["O", 0.8277, 0.6671, 0.9583], ["O", 0.5238, 0.0271, 0.9607], ["O", 0.0216, 0.5536, 0.6352], ["Ga", 0.6637, 0.665, 0.9477], ["O", 0.861, 0.6946, 0.6365], ["O", 0.5358, 0.2034, 0.8478], ["O", 0.3325, 0.2548, 0.8732], ["La", 0.0643, 0.4721, 0.8516], ["La", 0.3745, 0.8529, 0.8547], ["Ga", 0.5072, 0.1748, 0.9475], ["O", 0.1427, 0.0931, 0.7279], ["O", 0.5153, 0.988, 0.6348], ["La", 0.8146, 0.4515, 0.924], ["O", 0.6385, 0.6623, 0.909], ["O", 0.1642, 0.3438, 0.9596], ["O", 0.1777, 0.8162, 0.9615], ["La", 0.3544, 0.2146, 0.8168], ["O", 0.3821, 0.7185, 0.8958], ["O", 0.6646, 0.3258, 0.9627], ["La", 0.9067, 0.1927, 0.6539], ["O", 0.0706, 0.2416, 0.6881], ["La", 0.979, 0.8691, 0.7366], ["O", 0.1143, 0.0652, 0.8261], ["La", 0.5905, 0.3667, 0.7389], ["O", 0.928, 0.3793, 0.6814], ["O", 0.4439, 0.281, 0.691], ["O", 0.5795, 0.2888, 0.7864], ["La", 0.9467, 0.1664, 0.9381], ["Ga", 0.4943, 0.8264, 0.6523], ["La", 0.1514, 0.8144, 0.6546], ["O", 0.4532, 0.7811, 0.6895], ["O", 0.9716, 0.9977, 0.9645], ["Ga", 0.8619, 0.3457, 0.7175], ["O", 0.1198, 0.6715, 0.6889], ["Ga", 0.767, 0.806, 0.8847], ["O", 0.3105, 0.9658, 0.6873], ["La", 0.9964, 0.1766, 0.7986], ["O", 0.0801, 0.4328, 0.8041], ["O", 0.8408, 0.2654, 0.9129], ["La", 0.0148, 0.5336, 0.7677], ["La", 0.8367, 0.5218, 0.6688], ["O", 0.83, 0.4098, 0.8608], ["O", 0.959, 0.214, 0.8473], ["O", 0.5105, 0.5025, 0.9605], ["La", 0.1829, 0.1177, 0.677], ["O", 0.2392, 0.9651, 0.8847], ["O", 0.5065, 0.9573, 0.7468], ["La", 0.7905, 0.8263, 0.67], ["O", 0.9542, 0.8508, 0.8859], ["O", 0.7422, 0.0212, 0.6792], ["Ga", 0.4249, 0.1431, 0.8815], ["O", 0.9773, 0.0214, 0.6379], ["O", 0.6722, 0.2185, 0.7135], ["La", 0.1962, 0.3229, 0.733], ["O", 0.689, 0.326, 0.6382], ["O", 0.8434, 0.4955, 0.7299], ["O", 0.9218, 0.9067, 0.7836], ["O", 0.6734, 0.8274, 0.9613], ["O", 0.762, 0.8429, 0.7214], ["O", 0.3535, 0.4784, 0.6942], ["La", 0.5406, 0.8755, 0.926], ["O", 0.9789, 0.4713, 0.9593], ["O", 0.6296, 0.8043, 0.6341], ["O", 0.0362, 0.654, 0.9071]]}, "definitions": "The barrier for holes is the channel's valence edge less the insulator's, and that for electrons is the insulator's conduction edge less the channel's. By our own rule, the glass's valence edge passes over one filled level for every 20 anions, which in oxides usually puts it 0.2 to 0.7 eV under the highest, and with nitrogen can put it further. Its conduction edge passes over up to as many empty levels that are spread over fewer than ten atoms.", "run_times": ["r²SCAN and HSE06 on the channel's crystal (4 atoms): 11 s on 16 vCPUs (Intel Xeon).", "melt, quench and vibrations of the glass with PET-MAD, 6 runs (100 atoms): 1,781 to 2,441 s each on 4 vCPUs (AMD EPYC).", "r²SCAN relaxation of the glass in the DFT code, 6 runs (100 atoms): 227 to 1,000 s each on 16 vCPUs (AMD EPYC, Intel Xeon).", "levels of the glass in the DFT code, once with HSE06 and twice with dielectric-dependent PBE0, 6 runs (100 atoms): 299 to 609 s each on 16 vCPUs (AMD EPYC).", "melt and quench of the insulator on the channel with PET-MAD, 10 runs (277 atoms): 697 to 1,964 s each on 16 vCPUs (AMD EPYC, Intel Xeon).", "r²SCAN relaxation of the stack in the DFT code, 10 runs (367 atoms): 498 to 1,715 s each on 16 vCPUs (AMD EPYC, Intel Xeon)."]}